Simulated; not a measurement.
{"compound": "Fe(hfac)2(thf)2", "formula": "C18H18F12FeO6", "g_per_mol": 614.2, "ligands_with_charges_guessed_from_their_bond_lengths": {"hfac": "FC(F)(F)C(=O)C=C([O-])C(F)(F)F, bound by 2 O", "thf": "C1CCOC1, bound by 1 O"}, "crystal": "The start is a measured structure (at 100 K, Preuss et al., 2005, doi:10.1107/S1600536805002734; COD 2205312). As it's used here, it's in Pna2_1 and is made of molecules, with 8 C18H18F12FeO6 in a primitive cell.", "method": "Plane-wave PAW DFT in VASP 6.6.1, at 520 eV, without spin–orbit coupling. rev-vdW-DF2 relaxed the crystal, with its cell and in its starting symmetry unless a mode at Γ proved clearly unstable, and the free molecule. r²SCAN-D4, r²SCAN+rVV10 and, in all but the dearest crystals, PBE0-D4 are single points on those structures. The compound is taken to stay this crystal and to evaporate whole: melting, other crystal forms, the loss of a ligand and decomposition weren't calculated, so a value doesn't show that it can be sublimed. Each molecule is in a cube that keeps it over 9 Å from its images, with a dipole correction. The crystal's k-mesh is 2×1×1 for its energies, in a primitive cell of 12.6×17.7×20.4 Å, and repeats over at least 10.5 Å for its relaxation. This crystal has no PBE0-D4, as it would probably have taken over 10 hours on the one machine of 32 CPUs that a run has. No larger or smaller molecule was tried in the vapour. Its vibrations weren't calculated, so it has no vapour pressure, and the crystal's stability is untested.", "known_errors": ["In a check against measurements, rev-vdW-DF2 met our marks for enthalpies and temperatures, but missed our mark for changes between like compounds. They're mostly halides, carbonyls, cyclopentadienyls and β-diketonates, with no amide or alkoxide. Some vibrations, single points and gases' shapes were redone after its first scores.", "On 69 measured crystals the enthalpy's mean error was 13% in rev-vdW-DF2, 13% in r²SCAN-D4, 19% in r²SCAN+rVV10 and 11% in PBE0-D4, with biases of +8%, +3%, +17% and +3%. Part of that is the measurements', as two of one compound differ by 13% on average, in the 39 that have several. In rev-vdW-DF2 the change between 92 like pairs was off by 14 kJ/mol (81% of its mean size), with the right sign in 40 of the 53 changes of 10 kJ/mol or more.", "On 29, the kelvins at which a measured pressure is reached were off by 8%, 12%, 8% and 12%, in that order of methods, and the pressures by a mean 1.0, 1.6, 1.0 and 1.7 powers of ten. For the 16 metal-organics, hypothetical packings included, log10 of the calculated pressure over the measured one averaged +1.2, +1.9, +0.1 and +2.4, and 9 M(acac)3's entropies of sublimation were 12 to 20% too high, which r²SCAN+rVV10's high enthalpies offset.", "Hypothetical packings were off by 24% in 25 enthalpies and 15% in 6 temperatures, in rev-vdW-DF2. The worst temperature, ZrBr4's, was off by -44%.", "A second DFT program, our DFT code, repeated 44 early crystals' static energies on the same structures. It differed by a mean 1.5% in r²SCAN+rVV10, but was always lower in rev-vdW-DF2: by 4 to 7% for compounds with carbon, and by up to 18% for halides.", "In small crystals, 680 eV (six tested) or finer grids (five) moved the static energies by 0.6% at most. Another 3 Å on the least vacuum and the mesh's least repeat (eleven) moved them by up to 0.3%, or 2% in SbI3. A larger cell for the vibrations moved six crystals' entropies by up to 1.6%, and their lowest optical modes by up to 7%, but in 39 whose first cell had forces of over 0.04 eV/Å it moved the entropy by up to 6%, and in 17 of those a low mode by 10 to 58%. ", "For a random 30 early molecules of over 35 atoms, a longer search of the gas's shapes, from another seed, gained at most 0.6 kJ/mol (0.3% of the static energy). "], "spin": {"net_unpaired_electrons": "4", "about": "The lowest that was found in r²SCAN, for the molecule in its starting shape. It's held in both phases, with the crystal's molecules parallel.", "others_in_kJ_per_mol_above_it": {"2": 113, "0": 140}}, "sublimation": [{"change": "Fe(hfac)2(thf)2, crystal → Fe(hfac)2(thf)2, gas", "static_energy_kJ_per_mol": {"rev-vdW-DF2": 145.0, "r²SCAN-D4": 136.8, "r²SCAN+rVV10": 166.8, "range": "30.0 kJ/mol, 20% of their mean size"}, "enthalpy_at_298_K_kJ_per_mol_guessed_as_2RT_less": {"rev-vdW-DF2": 140.1, "r²SCAN-D4": 131.9, "r²SCAN+rVV10": 161.8, "range": "29.9 kJ/mol, 21% of their mean size"}}], "parts_of_the_first_static_energy_kJ_per_mol": {"parting_the_rigid_molecules_in_rev-vdW-DF2": 154.0, "their_relaxing_in_the_gas_in_rev-vdW-DF2": -8.9, "the_D4_term_of_r²SCAN-D4": 82.6}, "in_rev-vdW-DF2": {"mean_bonds_Å": {"measured": {"Fe–O": 2.079}, "relaxed_crystal": {"Fe–O": 2.054}, "gas": {"Fe–O": 2.052}}, "crystal": {"density_g_per_cm3": 1.795, "short_contacts_between_molecules_Å": {"O···H": 2.4, "F···H": 2.4, "H···H": 2.18, "Fe···F": 4.19}, "space_group": "Pna2_1", "hall_symbol": "P 2c -2n", "cell_Å_and_degrees": [17.721, 20.391, 12.581, 90.0, 90.0, 90.0], "fractional_sites": "Fe 0.5048 0.1220 0.6037; Fe 0.0009 0.1269 0.0625; F 0.3391 0.2957 0.6498; F 0.2512 0.2613 0.5397; F 0.2610 0.2176 0.6985; F 0.3969 0.0212 0.3128; F 0.4030 0.1194 0.2418; F 0.2952 0.0824 0.3040; F 0.6280 0.1360 0.9524; F 0.7258 0.1820 0.8750; F 0.6169 0.2336 0.8802; F 0.7734 0.0040 0.6426; F 0.7494 0.0424 0.4833; F 0.6830 0.9602 0.5465; F 0.7658 0.1427 0.3319; F 0.8460 0.2243 0.3191; F 0.8794 0.1336 0.4005; F 0.7784 0.0378 0.8957; F 0.8384 0.9579 0.9767; F 0.7354 0.9995 0.0471; F 0.2450 0.0859 0.8190; F 0.1456 0.0217 0.8077; F 0.1432 0.1199 0.7362; F 0.2000 0.2768 0.1502; F 0.2870 0.2005 0.1345; F 0.2052 0.1962 0.2658; O 0.4152 0.1806 0.6324; O 0.4561 0.0959 0.4654; O 0.5553 0.1500 0.7400; O 0.5954 0.0658 0.5690; O 0.4525 0.0388 0.6732; O 0.5669 0.2005 0.5283; O 0.9393 0.1473 0.1928; O 0.9120 0.0768 0.0039; O 0.0640 0.1064 0.9331; O 0.0905 0.1727 0.1271; O 0.9657 0.2161 0.9943; O 0.0421 0.0365 0.1248; C 0.3410 0.1576 0.4772; C 0.6777 0.1032 0.7081; C 0.3576 0.1895 0.5728; C 0.3913 0.1132 0.4307; C 0.6249 0.1414 0.7628; C 0.6580 0.0660 0.6189; C 0.3018 0.2412 0.6145; C 0.3706 0.0837 0.3226; C 0.6497 0.1738 0.8672; C 0.7165 0.0181 0.5734; C 0.4239 0.0322 0.7817; C 0.4477 0.9754 0.6178; C 0.5847 0.1964 0.4149; C 0.5576 0.2700 0.5565; C 0.3738 0.9718 0.7781; C 0.4159 0.9273 0.6994; C 0.5434 0.2546 0.3677; C 0.5601 0.3078 0.4510; C 0.8245 0.0914 0.1474; C 0.1842 0.1431 0.9981; C 0.8709 0.1309 0.2106; C 0.8497 0.0649 0.0513; C 0.1354 0.1131 0.9255; C 0.1579 0.1720 0.0918; C 0.8396 0.1576 0.3156; C 0.7998 0.0150 0.9932; C 0.1682 0.0852 0.8223; C 0.2134 0.2108 0.1608; C 0.9318 0.2251 0.8893; C 0.9661 0.2784 0.0527; C 0.0492 0.0198 0.2379; C 0.0468 0.9771 0.0598; C 0.8849 0.2870 0.9009; C 0.9339 0.3288 0.9754; C 0.0644 0.9462 0.2409; C 0.0297 0.9216 0.1365; H 0.2887 0.1692 0.4358; H 0.7345 0.0991 0.7400; H 0.4722 0.0258 0.8362; H 0.3940 0.0779 0.8008; H 0.5046 0.9629 0.5894; H 0.4101 0.9823 0.5490; H 0.5653 0.1482 0.3879; H 0.6464 0.2004 0.4050; H 0.6033 0.2835 0.6117; H 0.5031 0.2742 0.5979; H 0.3177 0.9852 0.7476; H 0.3670 0.9496 0.8570; H 0.4622 0.9015 0.7398; H 0.3792 0.8904 0.6621; H 0.4823 0.2442 0.3639; H 0.5628 0.2682 0.2879; H 0.5192 0.3483 0.4489; H 0.6168 0.3285 0.4375; H 0.7683 0.0791 0.1759; H 0.2441 0.1453 0.9797; H 0.8991 0.1806 0.8715; H 0.9775 0.2311 0.8304; H 0.9308 0.2717 0.1239; H 0.0246 0.2885 0.0772; H 0.9954 0.0329 0.2768; H 0.0949 0.0500 0.2715; H 0.1042 0.9738 0.0266; H 0.0059 0.9825 0.9947; H 0.8302 0.2751 0.9379; H 0.8746 0.3105 0.8237; H 0.9795 0.3522 0.9296; H 0.9019 0.3672 0.0170; H 0.1255 0.9366 0.2421; H 0.0390 0.9235 0.3113; H 0.0546 0.8750 0.1102; H 0.9683 0.9152 0.1447"}, "gas": {"Fe(hfac)2(thf)2": {"search": "The learned potential OrbMol-v2 relaxed 24 shaken starts, with any groups turned, and no other isomer tried. DFT relaxed the shape that it has in the crystal's start, and the potential's lowest. The first ended lower, by 0.3 kJ/mol.", "ligand_atoms_at_bonding_distance": "Fe has 6 O", "dipole_D_in_r²SCAN": 1.25, "structure_Å": "Fe 0.008 0.109 -0.023; F 2.351 -2.470 3.206; F 3.820 -3.225 1.756; F 3.833 -1.103 2.331; F 1.551 -2.363 -3.660; F 0.032 -3.717 -2.827; F 2.167 -4.132 -2.513; F -0.252 3.896 2.820; F -2.419 4.134 2.553; F -1.632 2.406 3.662; F -4.236 2.961 -1.587; F -3.982 0.850 -2.148; F -2.790 2.403 -3.145; O 1.288 -0.814 1.208; O 0.305 -1.352 -1.359; O -0.326 1.570 1.305; O -1.338 0.963 -1.237; O 1.629 1.186 -0.871; O -1.695 -0.915 0.875; C 2.042 -2.571 -0.242; C -2.251 2.575 0.286; C 2.037 -1.812 0.935; C 1.178 -2.282 -1.307; C -1.305 2.390 1.301; C -2.209 1.832 -0.901; C 3.020 -2.163 2.057; C 1.241 -3.135 -2.579; C -1.412 3.217 2.587; C -3.314 2.023 -1.946; C 2.541 2.021 -0.088; C 1.780 1.472 -2.300; C -2.430 -1.935 0.146; C -1.646 -1.386 2.250; C 3.531 2.562 -1.108; C 2.651 2.720 -2.356; C -1.906 -3.260 0.708; C -1.437 -2.904 2.146; H 2.741 -3.398 -0.336; H -3.046 3.300 0.429; H 1.950 2.821 0.389; H 2.979 1.385 0.694; H 0.773 1.594 -2.723; H 2.266 0.599 -2.767; H -2.238 -1.776 -0.922; H -3.505 -1.794 0.357; H -2.612 -1.136 2.725; H -0.837 -0.842 2.753; H 4.333 1.829 -1.292; H 3.991 3.504 -0.780; H 2.030 3.626 -2.274; H 3.228 2.781 -3.289; H -1.064 -3.624 0.103; H -2.685 -4.035 0.698; H -0.378 -3.160 2.287; H -2.014 -3.434 2.916"}}}, "run_times": ["r²SCAN single point on a molecule, to choose its spin, in VASP, 3 runs (55 atoms): 169 to 424 s each on 16 vCPUs (AMD EPYC).", "rev-vdW-DF2 relaxation of a crystal and its cell in VASP, 3 runs (440 atoms): 15,138 to 21,337 s each on 32 vCPUs (AMD EPYC).", "single points on a crystal, up to r²SCAN+rVV10, in VASP (440 atoms): 17,649 s on 32 vCPUs (AMD EPYC).", "rev-vdW-DF2 single point on a molecule in its crystal's shape, in VASP, 2 runs (55 atoms): 2,003 to 2,343 s each on 16 vCPUs (AMD EPYC).", "a search of a molecule's shapes, with the learned potential OrbMol-v2 (55 atoms): 222 s on 8 vCPUs (AMD EPYC).", "rev-vdW-DF2 relaxation of a molecule in VASP, 2 runs (55 atoms): 3,159 to 5,807 s each on 16 vCPUs (AMD EPYC, Intel Xeon).", "single points on a molecule, up to r²SCAN+rVV10, in VASP (55 atoms): 3,397 s on 16 vCPUs (AMD EPYC).", "single points on a molecule, up to PBE0, in VASP (55 atoms): 3,437 s on 16 vCPUs (Intel Xeon)."]}